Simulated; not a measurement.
{"formula": "Tl5SeBr2F", "space_group": "Cmc2_1", "property": "orbital make-up of the electronic states", "method": {"name": "r²SCAN+rVV10, with Löwdin's projections of the states", "program": "our DFT code", "known_error": "In our tests on 61 crystals, our DFT code and VASP agreed within 0.05 eV on a centre and 1 point on a share nine times in ten, but another choice of orbitals often changes a share by 10 to 60% of itself, and typically moves a centre by 0.1 eV, or by 0.3 for an early metal's d and 0.7 for a metal's p."}, "notes": ["Our DFT code projects the states on free atoms' orbitals, made orthogonal by Löwdin's method, and our own script averages over energy, so counts and shares are approximate.", "A shell's centre is the mean energy of the middle 80% of its filled states, over all its element's atoms, and its marks are the means around their 10% and 90% points. Its count includes its share of the bonds, so a formally empty shell has one too.", "What a shell has below the lowest energy that is counted, as in the 2s bands of N, O and F, is left out, so its count can be short.", "Energies are from the valence-band top, and states are counted down to −12 eV, or −17 for Tl 6s. A shell may have gaps between its marks, so its centre is a mean and needn't be a level. Weight in a distant band can pull a mark far out, and the centre too.", "The shares of the highest filled and the lowest empty state are means over any states that are degenerate with them. Those within 0.3 eV can differ, since a flatter band nearby can outweigh that state.", "The rest of the states lies in shells that aren't named, such as most elements' outer s, or in no orbital, as between the atoms.", "These states are calculated without spin–orbit coupling, which would split Br 4p, Se 4p and Tl 6p.", "The remaining notes are on the crystal's structure and ground state.", "Without spin–orbit coupling, the gap in r²SCAN+rVV10 of a halide of Tl or Pb is typically about 10% too narrow.", "With spin–orbit coupling a gap in r²SCAN+rVV10 is usually too narrow, so it needn't be nearer the real one than the gap without."], "caution": "The crystal's structure or ground state is in some doubt; see the notes after the results.", "structure": {"cell": {"a": 4.652, "b": 18.287, "c": 12.559}, "sites": [["Tl", "4a", 0, 0.0082, 0], ["Tl", "4a", 0, 0.122, 0.2838], ["Tl", "4a", 0, 0.2025, 0.6255], ["Tl", "4a", 0, 0.2113, 0.9504], ["Tl", "4a", 0, 0.4511, 0.2638], ["Se", "4a", 0, 0.2834, 0.2897], ["Br", "4a", 0, 0.3892, 0.9754], ["Br", "4a", 0, 0.3937, 0.605], ["F", "4a", 0, 0.0581, 0.669]], "relaxed_in": "r²SCAN+rVV10", "starting_structure": "a calculated one from the Alexandria database"}, "values": {"filled_shells": {"Tl 6s": {"electrons_per_atom": 1.8, "centre_eV": -4.54, "lower_mark_eV": -6.3, "upper_mark_eV": -1.1}, "Tl 6p": {"electrons_per_atom": 0.8, "centre_eV": -3.15, "lower_mark_eV": -6.1, "upper_mark_eV": -0.7}, "Se 4p": {"electrons_per_atom": 4.5, "centre_eV": -1.58, "lower_mark_eV": -5.0, "upper_mark_eV": -0.4}, "Br 4p": {"electrons_per_atom": 5.3, "centre_eV": -2.79, "lower_mark_eV": -4.8, "upper_mark_eV": -1.5}, "F 2p": {"electrons_per_atom": 5.6, "centre_eV": -4.17, "lower_mark_eV": -5.9, "upper_mark_eV": -2.8}}, "shares_within_0.3_eV_of_the_valence_band_top_percent": {"Se 4p": 58, "Tl 6s": 20, "Tl 6p": 15, "Br 4p": 5, "F 2p": 1, "the rest": 2}, "shares_within_0.3_eV_of_the_conduction_band_bottom_percent": {"Tl 6p": 76, "Tl 6s": 6, "Se 4p": 4, "Br 4p": 3, "F 2p": 1, "the rest": 10}, "shares_of_the_highest_filled_state_percent": {"Se 4p": 54, "Tl 6s": 30, "Tl 6p": 11, "Br 4p": 3, "F 2p": 1, "the rest": 2}, "shares_of_the_lowest_empty_state_percent": {"Tl 6p": 77, "Tl 6s": 7, "Se 4p": 3, "Br 4p": 3, "the rest": 9}}, "ground_state": {"method": "r²SCAN+rVV10", "program": "our DFT code", "energy_above_hull_meV_per_atom": 33, "magnetic_order": "none"}, "notes_on_the_results": {"notes": ["The remaining notes are on the crystal's structure and ground state.", "The crystal's relaxation moved far from the starting structure."]}, "run_times": {"this_property": ["Our DFT code, r²SCAN+rVV10 single point with density of states (18 atoms, 108 k-points, 720-point k-mesh for the density of states): 2.7 min on 16 vCPUs (Intel Xeon)."]}}